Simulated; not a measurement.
{"formula": "Zr6FeGa2", "space_group": "P-62m", "property": "Raman spectrum", "method": {"name": "harmonic modes at Γ, from force constants by displacements in r²SCAN", "program": "The DFT code, with our own scripts for the modes and their symmetries", "known_error": "In our tests on 8 metals, half of 23 measured Raman lines were met within 2.1%, but three were 13 to 15% off."}, "notes": ["The lines' areas aren't calculated.", "The magnetic order has less symmetry than the atoms, and the modes are averaged over its domains, so any splitting that it causes is left out.", "Scattering by magnons is left out.", "The k-points can move a metal's low modes far: in our tests a denser mesh raised one by half in one metal, and made a large imaginary one real in another.", "The remaining notes are on the crystal's structure and ground state.", "r²SCAN puts the magnetic metals Cr, Fe and Co too low in energy beside many of their compounds, so one that has been made can seem unstable, most of all where that element is among its competing phases.", "r²SCAN can give a metal moments that are too large, or that the real one lacks, and can choose the wrong order."], "caution": "Some of these results are doubtful; see the notes after them.", "structure": {"cell": {"a": 7.844, "c": 3.363}, "sites": [["Zr", "3f", 0.4021, 0, 0], ["Zr", "3g", 0.7501, 0, 0.5], ["Fe", "1a", 0, 0, 0], ["Ga", "2d", "1/3", "2/3", 0.5]], "relaxed_in": "r²SCAN", "starting_structure": "a calculated one from the Materials Project"}, "values": {"lines_allowed_by_symmetry": 10, "strongest_line_cm-1": null, "strongest_line_percent_of_area": null, "strongest_line_efficiency_1e-9_per_cm_per_sr": null, "total_efficiency_1e-9_per_cm_per_sr": null, "lines": [{"frequency_cm-1": 104, "symmetry": "E′", "kinetic_energy_and_motion": "Zr 69%, Ga 29%"}, {"frequency_cm-1": 113, "symmetry": "E′", "kinetic_energy_and_motion": "Zr 58%, Fe 30%"}, {"frequency_cm-1": 117, "symmetry": "E″", "kinetic_energy_and_motion": "Zr 100%"}, {"frequency_cm-1": 122, "symmetry": "A1′", "kinetic_energy_and_motion": "Zr 100%"}, {"frequency_cm-1": 134, "symmetry": "E″", "kinetic_energy_and_motion": "Zr 100%"}, {"frequency_cm-1": 172, "symmetry": "E′", "kinetic_energy_and_motion": "Zr 69%, Ga 28%"}, {"frequency_cm-1": 179, "symmetry": "A1′", "kinetic_energy_and_motion": "Zr 100%"}, {"frequency_cm-1": 181, "symmetry": "E′", "kinetic_energy_and_motion": "Zr 40%, Ga 34%, Fe 26%"}, {"frequency_cm-1": 194, "symmetry": "E′", "kinetic_energy_and_motion": "Zr 47%, Fe 32%, Ga 21%"}, {"frequency_cm-1": 213, "symmetry": "E′", "kinetic_energy_and_motion": "Ga 57%, Zr 43%"}], "optical_modes_by_where_symmetry_allows_them": {"Raman": "2A1′ + 2E″", "infrared": "3A2″", "Raman and infrared": "6E′", "neither Raman nor infrared": "A1″ + 2A2′"}}, "ground_state": {"method": "r²SCAN", "program": "dft", "energy_above_hull_meV_per_atom": 40, "magnetic_order": "antiferromagnetic"}, "notes_on_the_results": {"notes": ["In r²SCAN the crystal has no gap, so any laser would be in resonance.", "A separate calculation of its harmonic spectrum, by frozen waves, found no imaginary mode at its own wavevectors."]}, "run_times": {"this_property": ["r²SCAN finite-difference Γ-point phonons with their ground state (18 atoms, 264 k-points, spin-polarised): 78 min on 16 vCPUs (AMD EPYC)."]}}